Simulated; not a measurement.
{"fragment": "Ru(CH3NC(CH3)NCH2)(Me-amd)(CO)2", "formula": "RuC10H17N4O2", "abbreviations": {"Me-amd": "N,N'-dimethylacetamidinate, C4H9N2"}, "face": "Ru(0001)", "about": "Part of a network of reactions for the thermal atomic layer deposition of Ru on itself. The slab was cut from the crystal at rev-vdW-DF2's lattice (a = 2.711, c = 4.276 Å), and is 6.4 Å thick, with its lowest 50% of atoms held. In rev-vdW-DF2's tests of this slab with Cl, CO and an adatom, a finer k-mesh than the energies' moved an energy of adsorption by up to 0.01 eV (0.5%), a wider cell (where the site was the same) by 0.01 eV (0.6%), and more held layers by 0.07 eV (3.3%), where the percentages are of those energies' mean size.", "method": "Plane-wave PAW DFT. rev-vdW-DF2 made the structures and vibrations, from starts that learned potentials proposed, and r²SCAN+rVV10, optB88-vdW and RPBE are single points on those structures. optB88-vdW is close kin to rev-vdW-DF2, so their agreement shows little, and RPBE has no dispersion, so it binds large fragments too weakly. A star marks what is adsorbed. Each fragment is alone in its cell on a clean face, where a film that grows is crowded and rough. Energies are electronic, with no zero-point energy unless they say so. The slab is Ru100, with its lowest 50 atoms held, in a cell of 1.59 nm² by 25 Å, with a dipole correction. Its k-mesh is 2×2 shifted for structures and 3×3 shifted for energies, which are extrapolated from a Gaussian smearing of 0.2 eV. Each energy had a search for lower electronic states. rev-vdW-DF2's also tested for a magnet, and the other methods have spin only where it found one. Free molecules and solids were relaxed in rev-vdW-DF2 too, in cells and meshes of their own, and each method has one cutoff for them and the slab. Atoms count as bonded within 1.22 times the sum of their covalent radii plus 0.1 Å, and hollows of different stacking aren't told apart. Wavenumbers are with the slab held still, so by the reduced mass the stretch of a bond to one of its atoms is too low, by up to about half where that atom is much the lighter.", "search": "The learned potential PET-MAD relaxed 64 starts, which were made by docking it at random sites. It then tried 32 changes to the lowest. Another learned potential relaxed 96 more starts. DFT relaxed 5 of the proposed structures. Its state came from none of those searches' starts, but from a second search or a saddle's descent.", "known_errors": ["Against 9 binding energies of H, O and small molecules on Ru, Rh and Ir, derived from measurements, the mean absolute error was 0.33 eV (29% of the mean size) in rev-vdW-DF2, 0.49 (43%) in r²SCAN+rVV10, 0.33 (29%) in optB88-vdW and 0.29 (25%) in RPBE. In rev-vdW-DF2, all of them were too strong. RPBE's error is mostly that of NH₃ and two alkanes, which it binds too weakly or not at all. In rev-vdW-DF2, 7 differences between them of over 0.2 eV (0.61 on average) were 25% off, and 100% had the right sign. So rev-vdW-DF2 missed our pass mark (0.2 eV and 25%, with differences under 50% off and 85% right in sign). Trends between faces are barely tested. No measured case had a halogen, a precursor or a large ligand, or was on Mo or a compound.", "In all 26 whole reactions that were checked against tabulated enthalpies (of metal halides, carbonyls and RuO₄), all four methods put the way from the gaseous precursor to the film too far uphill, by a mean 1.6 to 1.9 eV a molecule (47% to 57% of the mean size). Their spread doesn't show this error, and how it's shared among the steps is unknown.", "A random 75 early fragments were searched again, about three times as hard and from another seed. In rev-vdW-DF2 that found a state over 0.1 eV lower (3% of a mean formation energy) in 6 of them, by at most 0.8 eV. The larger ones among them had had about 50 to 65 starts on PET-MAD, where later ones have 112."], "first_starts_that_became_something_else_on_PET-MAD": {"Ru(CH3NC(CH3)NCH2)(Me-amd)(CO)* + CO*": 12, "Ru(CH3NC(CH3)NCH2)(CO)2* + Me-amd*": 2, "Ru(CH3NC(CH3)NCH2)(Me-amd)(CO)* + C* + O*": 1, "Ru(CH2NC(CH3)N(CH3)CO)(Me-amd)(CO)*": 1, "others": 4}, "formation_energy_eV": {"reaction": "Ru(solid) + 10 CH4(g) + 4 NH3(g) + 2 H2O(g) → Ru(CH3NC(CH3)NCH2)(Me-amd)(CO)2* + 19.5 H2(g)", "rev-vdW-DF2": 8.56, "r²SCAN+rVV10": 9.64, "optB88-vdW": 8.22, "RPBE": 14.52, "range": "6.30 eV, 62% of their mean size (1.42 eV without RPBE)", "signs": "agree"}, "in_rev-vdW-DF2": {"bonded": "Ru to 2 Ru; C to 1 Ru (×2); N to 2 Ru; N to 1 Ru (×3)", "bonds_to_the_slab_Å": {"Ru1–Ru(s)": [2.77, 2.78], "C2–Ru(s)": [2.14], "N5–Ru(s)": [2.12, 2.17], "N11–Ru(s)": [2.16], "N20–Ru(s)": [2.16], "N26–Ru(s)": [2.12], "C31–Ru(s)": [2.01]}, "own_bonds_Å": {"C2–N5": 1.46, "Ru1–C6": 2.17, "N5–C6": 1.41, "C6–C7": 1.5, "Ru1–N11": 2.17, "C6–N11": 1.39, "N11–C12": 1.47, "Ru1–N20": 2.21, "C16–N20": 1.48, "N20–C21": 1.4, "C21–C22": 1.51, "C21–N26": 1.32, "N26–C27": 1.47, "Ru1–C31": 2.04, "C31–O32": 1.2, "Ru1–C33": 1.86, "C33–O34": 1.17}, "bader_charge_e": -1.07, "bader_charges_e": {"Ru1": 0.71, "C2": 0.14, "N5": -1.02, "C6": 0.67, "C7": 0.04, "N11": -1.01, "C12": 0.32, "C16": 0.3, "N20": -1.02, "C21": 0.93, "C22": 0.01, "N26": -1.09, "C27": 0.3, "C31": 0.68, "O32": -1.12, "C33": 0.84, "O34": -1.14}, "work_function_eV": {"clean": 5.29, "with_it": 4.28}, "d_band_centre_of_the_bonded_atoms_when_clean_eV": -1.46, "largest_move_of_a_slab_atom_Å": 0.09, "wavenumbers_cm-1": "52 59 71 85 97 105 114 128 134 146 162 175 189 198 208 217 221 225 227 251 259 271 289 306 332 337 359 385 395 396 402 420 440 463 477 493 507 512 529 531 541 546 603 607 653 778 785 914 934 991 996 1004 1010 1044 1066 1077 1080 1086 1089 1108 1112 1113 1116 1232 1256 1305 1352 1356 1361 1383 1392 1395 1396 1402 1406 1416 1419 1424 1434 1443 1447 1450 1503 1654 1906 2871 2880 2911 2914 2923 2935 2937 2950 2980 2986 2987 3000 3003 3023 3024 3070 3095", "poses_and_their_eV_above_it_on_the_structures_mesh": [["Ru to 2 Ru; C to 1 Ru (×2); N to 2 Ru; N to 1 Ru (×3)", 0.0], ["Ru to 2 Ru; C to 1 Ru (×3); N to 1 Ru (×4); O to 1 Ru", 0.18], ["Ru to 2 Ru; C to 1 Ru (×3); N to 1 Ru (×3); N to 2 Ru", 0.38], ["Ru to 3 Ru; C to 2 Ru; N to 1 Ru (×3); C to 1 Ru (×2); N to 2 Ru; O to 1 Ru", 0.51]], "structure_Å": "Ru1 0.00 0.00 2.42; C2 -3.53 -0.65 2.03; H3 -4.23 -1.36 2.49; H4 -3.39 0.23 2.66; N5 -2.26 -1.29 1.70; C6 -1.34 -1.68 2.69; C7 -1.91 -2.14 4.00; H8 -1.14 -2.24 4.78; H9 -2.67 -1.43 4.36; H10 -2.40 -3.12 3.85; N11 -0.13 -2.15 2.18; C12 0.70 -2.99 3.05; H13 1.72 -3.02 2.64; H14 0.76 -2.60 4.08; H15 0.31 -4.02 3.06; C16 1.10 2.82 2.83; H17 1.18 2.59 3.91; H18 2.00 2.43 2.34; H19 1.09 3.92 2.69; N20 -0.09 2.20 2.21; C21 -1.31 2.54 2.82; C22 -1.25 3.14 4.20; H23 -2.24 3.29 4.64; H24 -0.77 4.13 4.14; H25 -0.66 2.52 4.89; N26 -2.44 2.43 2.16; C27 -3.70 2.67 2.88; H28 -4.52 2.19 2.32; H29 -3.70 2.23 3.89; H30 -3.92 3.75 2.94; C31 1.98 -0.20 1.99; O32 2.99 -0.33 2.63; C33 0.30 0.09 4.25; O34 0.51 0.14 5.40; Ru(s) -1.40 -0.19 0.02; Ru(s) 1.44 -0.13 0.05; Ru(s) -4.07 -0.15 0.02; Ru(s) -2.68 -2.48 0.00; Ru(s) 0.03 -2.49 0.06; Ru(s) 0.01 2.23 0.05; Ru(s) -2.67 2.25 0.06"}, "doubts": ["Some of these results are doubtful; see the notes after them."], "notes_on_the_results": {"doubts": ["In DFT 1 of its 5 starts didn't stay whole, and the lowest of those became Ru(CH3NC(CH3)NCH2)(Me-amd)(CO)* + CO*, so this minimum may be a high and short-lived one, whose energy is no guide to how strongly the face binds it."]}, "run_times": ["a search for a fragment's poses with the learned potential PET-MAD (134 atoms): 653 s on 16 vCPUs (AMD EPYC).", "relaxations with a learned potential, and not DFT (134 atoms): 33 s on one shared H100.", "rev-vdW-DF2 relaxation of a slab, 6 runs (100 to 134 atoms): 82 to 1,139 s each on 16 vCPUs (AMD EPYC, Intel Xeon).", "rev-vdW-DF2 single point on a slab, with a search for lower electronic states, 3 runs (100 to 134 atoms): 47 to 1,197 s each on 16 vCPUs (AMD EPYC).", "r²SCAN+rVV10 single point on a slab, with a search for lower electronic states, 2 runs (100 to 134 atoms): 266 to 1,319 s each on 16 vCPUs (AMD EPYC, Intel Xeon).", "optB88-vdW single point on a slab, with a search for lower electronic states, 2 runs (100 to 134 atoms): 78 to 167 s each on 16 vCPUs (AMD EPYC, Intel Xeon).", "RPBE single point on a slab, with a search for lower electronic states, 2 runs (100 to 134 atoms): 54 to 154 s each on 16 vCPUs (AMD EPYC, Intel Xeon).", "rev-vdW-DF2 force constants of an adsorbate by finite differences in the DFT code, 6 runs (134 atoms): 998 to 1,875 s each on 16 vCPUs (AMD EPYC, Intel Xeon)."]}